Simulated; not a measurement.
{"material": "amorphous Hf₈₅Si₁₀Ta₅ oxide", "nominal_atomic_percent": {"Hf": 28.1, "O": 66.94, "Si": 3.31, "Ta": 1.65}, "how_its_cells_were_made": "The learned potential PET-MAD-S 1.6 cooled 6 melts of about 100 atoms (starting temperature 4100 to 4400 K) at 91 to 97 K/ps, with its pressure corrected to DFT's, to 45% of their starting temperature, and then to 300 K in a few ps. VASP, in r²SCAN+rVV10 without spin, then relaxed each glass's atoms and volume at 0 K. Springs kept the hot anions from pairing. So fast a quench leaves more disorder than a real glass has, and the composition may really crystallise or unmix.", "cells": 6, "density": {"method": "The volume that VASP's r²SCAN+rVV10 gave after the learned potential's quench.", "known_error": "It was 4% from the measured density (root mean square) in 45 oxide glasses and dense films.", "g_per_cm3": 8.91}, "thermal_conductivity": {"method": "Calculated by the harmonic theory of Allen and Feldman, in r²SCAN+rVV10 without spin, by our plane-wave PAW DFT code. That relaxed each cell's atoms again at its volume, to 0.003 eV/Å, and found its force constants by perturbation theory, at 500 eV and Γ. They were interpolated to 4×4×4 wavevectors, with the long-ranged forces of the Born charges. A mode's diffusivity sums its couplings to the others by the heat flux, and we gave that sum's delta function a Gaussian's standard deviation of 1.2 meV, which is four spacings of the lower half of the modes. The modes have Bose–Einstein statistics, and the structure is frozen at every temperature. Anharmonicity, the long free paths of sound waves, any electrons' heat and a film's interfaces are left out.", "known_error": "It usually reads low, and it failed its check on films. For about 55 bulk oxide glasses at room temperature, it gave a median 0.8 of the measured value, and 0.65 to 1.1 for eight in ten. About a quarter of those were measured as diffusivities, which we multiplied by our own heat capacities. For 19 oxide and nitride films the median was 0.8 too, but that range was 0.5 to 1.6, and it predicted the changes between one laboratory's films no better than assuming none. In–Zn and In–Ga–Zn oxides read 0.45 to 0.75, and no oxide of Hf or Zr could be checked. Other temperatures are nearly unchecked, and the cold values can be much lower still, as Si₃N₄'s was at 100 K.", "numerical_tests": "In tests on three to fourteen oxide cells each, other k-points, a higher cutoff or HSE06 moved the value at 300 K by under 2%. Twice the atoms moved Al₂O₃'s by 2%, and SiO₂'s by −1 ± 8%. VASP's force constants, with our own sum, agreed within 3% in two cells.", "cautions": ["Some of these results are doubtful; see the notes after them."], "at_300_k_w_per_m_k": 0.81, "its_standard_error_over_the_cells": 0.02, "by_cell_at_300_k_w_per_m_k": {"1": 0.778, "2": 0.88, "3": 0.836, "4": 0.804, "5": 0.775, "6": 0.785}, "thermal_diffusivity_at_300_k_mm2_per_s": 0.32, "by_temperature_w_per_m_k": {"100 K": 0.395, "150 K": 0.545, "200 K": 0.661, "250 K": 0.747, "300 K": 0.81, "400 K": 0.889, "500 K": 0.934, "600 K": 0.961}, "notes_on_the_results": {"cautions": ["In cell 3, some interpolated modes away from Γ are imaginary, and are left out."]}}, "minimum_thermal_conductivity": {"method": "Cahill and Pohl's formula, for comparison, with the speeds of sound from Voigt's averages of VASP's r²SCAN+rVV10 elastic constants. For those a learned potential proposed how the ions follow a strain.", "known_error": "For about 75 oxides and nitrides, the value at 300 K was a median 1.0 times the measured one, and 0.7 to 1.6 for eight in ten. Such cells' Young's moduli average about a fifth under the measured ones, so the speeds are probably a tenth low.", "longitudinal_and_transverse_speeds_km_per_s": [4.91, 2.55], "at_300_k_w_per_m_k": 0.95, "at_high_temperature_w_per_m_k": 1.1}, "thermodynamics": {"method": "Our harmonic sums over the same r²SCAN+rVV10 modes of our DFT code, at constant volume.", "known_error": "They weren't checked against measurements. They leave out anharmonicity, expansion, the glass transition and the configurational entropy.", "heat_capacity_j_per_g_k": {"100 K": 0.118, "150 K": 0.176, "200 K": 0.222, "250 K": 0.258, "300 K": 0.284, "400 K": 0.319, "500 K": 0.339, "600 K": 0.352}, "vibrational_entropy_at_300_k_j_per_k_and_mole_of_atoms": 19.5, "zero_point_energy_mev_per_atom": 71.7}, "vibrations": {"method": "Our sums over the same harmonic r²SCAN+rVV10 modes and Allen–Feldman diffusivities of our DFT code, with the cells pooled. A participation ratio is 1 where all atoms share a mode's energy equally.", "known_error": "They weren't checked against measurements. In four cells of various glasses, VASP's wavenumbers agreed within about 5 cm⁻¹ (root mean square). So small a cell describes the lowest band poorly, and overstates a localised mode's participation ratio.", "columns": ["per cent of the modes", "their mean diffusivity in mm²/s", "per cent of the conductivity at 300 K", "their mean participation ratio at Γ", "per cent of the infrared intensity at Γ, by the Born charges of every cell"], "by_wavenumber_per_cm": {"0 to 100": [9.6, 0.52, 20.9, 0.22, 0.8], "100 to 200": [18.5, 0.35, 26.4, 0.28, 4.4], "200 to 300": [14.4, 0.246, 13.3, 0.35, 15.4], "300 to 400": [12.9, 0.281, 12.2, 0.32, 23.8], "400 to 500": [13.4, 0.3, 11.8, 0.33, 21.6], "500 to 600": [12.2, 0.278, 8.4, 0.31, 13.3], "600 to 700": [7.2, 0.301, 4.4, 0.26, 7.0], "700 to 800": [5.8, 0.223, 2.1, 0.2, 5.1], "800 to 900": [3.4, 0.104, 0.5, 0.08, 3.4], "900 to 1000": [1.8, 0.067, 0.1, 0.05, 3.5], "1000 to 1100": [0.7, 0.047, 0.0, 0.03, 1.4], "1100 to 1200": [0.1, 0.05, 0.0, 0.02, 0.3]}}, "dielectric_response": {"method": "Perturbation theory in r²SCAN+rVV10 by our DFT code, on a shifted 2×2×2 mesh, with the ions' part from the harmonic modes at Γ. One soft mode can dominate that part in a cell, so these are medians over every cell.", "known_error": "These weren't themselves checked against measurements. In 356 oxide cells both constants were a median 2% above those of a method in VASP, whose static constant erred by about 25% against measured oxides. That one was 1.6 to 1.8 times too high for five of nine films with much La or Zr, and only 0.4 to 0.6 of the four highest measured constants, those of Nb₂O₅, SrTa₂O₆, LaLuO₃ and a bismuth borate.", "electronic_dielectric_constant": 4.29, "static_dielectric_constant": 19.0, "mean_born_charges_e": {"Hf": 5.01, "O": -2.42, "Si": 3.58, "Ta": 5.78}}, "run_times": ["r²SCAN+rVV10 relaxation, perturbation theory with a field and Allen–Feldman sums in our DFT code, 6 runs (99 to 100 atoms): 732 to 909 s each on 16 vCPUs (AMD EPYC)."]}